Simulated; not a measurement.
{"series": "Capture at the (+2/+1) level of La_Hf in Hf₀.₅Zr₀.₅O₂ in hafnia's polar orthorhombic form, with Hf and Zr in alternate (001) planes, alone and with a neighbouring defect", "what_changes": "the neighbour", "about": "These values are gathered from the members' own records, and the series may have further members that aren't given here. A pair of members is compared in the methods that have both. The methods disagree on it if two put it in opposite orders, each by more than any stated margin, and it's otherwise too close to tell if one is within that margin. Signs are counted likewise. A percentage is null where the mean size is within the margin. Agreement between methods doesn't show that they're right.", "quantities": [{"quantity": "the level above the valence band, in eV", "methods_and_checks": ["DFT, in supercells of 120 to 224 sites, with the screened hybrid HSE06, r²SCAN with 1/ε∞ of exact exchange (DD-r²SCAN), the middle-range hybrid HISS and plain r²SCAN. Each has its own band edges and its own curves, along the line between the two charges' minima. A small v is a vacancy. HSE06's levels passed their lab check, missing 55 measured ones, mostly in Si, Ge and GaN, by 0.13 eV on average (10% of the gap), while HISS's and r²SCAN's failed it. HSE06's differences within a host missed by 0.14 eV, nearly their own mean size, its only three in oxides were about 0.4 eV too shallow, and no gate oxide or silicon nitride was checked."], "members": [{"member": "La_Hf", "note": "Its own record has further notes. It's outside the gap in r²SCAN. The search for starts, in HSE06 or r²SCAN, met a state well under its own lowest La_Hf(+2), at this charge or another, in which the host had rearranged further or another defect had formed. That state wasn't taken as a start. The search for starts, in HSE06 or r²SCAN, met a state well under its own lowest La_Hf(+1), at this charge or another, in which the host had rearranged further or another defect had formed. That state wasn't taken as a start.", "HSE06": 0.41, "HISS": 0.92, "r²SCAN": -0.26}, {"member": "La_Hf–v_O", "note": "It lies on site 2 of O's 4 kinds (2 Hf and 1 Zr at a mean 2.11 Å in the crystal). Its own record has further notes. It's outside the gap in r²SCAN.", "HSE06": 0.47, "DD-r²SCAN": 0.86, "HISS": 0.93}, {"member": "La_Hf–H_i", "note": "Its own record has further notes. It's outside the gap in r²SCAN. The search for starts, in HSE06 or r²SCAN, met a state well under its own lowest La_Hf–H_i(+2), at this charge or another, in which the host had rearranged further or another defect had formed. That state wasn't taken as a start. The search for starts, in HSE06 or r²SCAN, met a state well under its own lowest La_Hf–H_i(+1), at this charge or another, in which the host had rearranged further or another defect had formed. That state wasn't taken as a start.", "HSE06": 0.47, "DD-r²SCAN": 0.83}, {"member": "C_O–La_Hf", "note": "+2 is never the stable charge. Its own record has further notes. In C_O–La_Hf(+2), C has left its site.", "HSE06": 2.62, "DD-r²SCAN": 3.01, "HISS": 3.23, "r²SCAN": 1.82}, {"member": "La_Hf–N_O", "note": "It lies on site 4 of O's 4 kinds (2 Hf and 2 Zr at a mean 2.19 Å in the crystal). +1 is never the stable charge. Its own record has further notes. In La_Hf–N_O(+2), N has left its site. In La_Hf–N_O(+1), N has left its site.", "HSE06": 1.98, "DD-r²SCAN": 2.15, "HISS": 2.46, "r²SCAN": 1.07}, {"member": "F_O–La_Hf", "note": "It lies on site 1 of O's 4 kinds (1 Hf and 2 Zr at a mean 2.11 Å in the crystal). Its own record has further notes. It's outside the gap in r²SCAN. The search for starts, in HSE06 or r²SCAN, met a state well under its own lowest F_O–La_Hf(+2), at this charge or another, in which the host had rearranged further or another defect had formed. That state wasn't taken as a start. The search for starts, in HSE06 or r²SCAN, met a state well under its own lowest F_O–La_Hf(+1), at this charge or another, in which the host had rearranged further or another defect had formed. That state wasn't taken as a start.", "HSE06": 0.52, "HISS": 0.97, "r²SCAN": -0.06}, {"member": "La_Hf–Mg_Hf", "note": "Its own record has further notes. It's outside the gap in r²SCAN. The search for starts, in HSE06 or r²SCAN, met a state well under its own lowest La_Hf–Mg_Hf(+2), at this charge or another, in which the host had rearranged further or another defect had formed. That state wasn't taken as a start. The search for starts, in HSE06 or r²SCAN, met a state well under its own lowest La_Hf–Mg_Hf(+1), at this charge or another, in which the host had rearranged further or another defect had formed. That state wasn't taken as a start.", "HSE06": 0.41, "DD-r²SCAN": 0.82, "HISS": 0.92}, {"member": "La_Hf–Si_Hf", "note": "Its own record has further notes. It's outside the gap in r²SCAN. The search for starts, in HSE06 or r²SCAN, met a state well under its own lowest La_Hf–Si_Hf(+2), at this charge or another, in which the host had rearranged further or another defect had formed. That state wasn't taken as a start. The search for starts, in HSE06 or r²SCAN, met a state well under its own lowest La_Hf–Si_Hf(+1), at this charge or another, in which the host had rearranged further or another defect had formed. That state wasn't taken as a start.", "HSE06": 0.47, "DD-r²SCAN": 0.86, "HISS": 0.93}, {"member": "La_Hf–Sc_Hf", "note": "Its own record has further notes. It's outside the gap in r²SCAN. The search for starts, in HSE06 or r²SCAN, met a state well under its own lowest La_Hf–Sc_Hf(+2), at this charge or another, in which the host had rearranged further or another defect had formed. That state wasn't taken as a start. The search for starts, in HSE06 or r²SCAN, met a state well under its own lowest La_Hf–Sc_Hf(+1), at this charge or another, in which the host had rearranged further or another defect had formed. That state wasn't taken as a start.", "HSE06": 0.47, "HISS": 0.92}, {"member": "La_Hf–Ti_Hf", "note": "Its own record has further notes. It's outside the gap in r²SCAN. The search for starts, in HSE06 or r²SCAN, met a state well under its own lowest La_Hf–Ti_Hf(+2), at this charge or another, in which the host had rearranged further or another defect had formed. That state wasn't taken as a start. The search for starts, in HSE06 or r²SCAN, met a state well under its own lowest La_Hf–Ti_Hf(+1), at this charge or another, in which the host had rearranged further or another defect had formed. That state wasn't taken as a start.", "HSE06": 0.51, "HISS": 1.01, "r²SCAN": -0.16}, {"member": "La_Hf–Sr_Hf", "note": "Its own record has further notes. Its +2 is a form that was reached from a neighbouring charge, 0.16 eV (3% of the gap) under the search's, and other members may have such a form uncounted. The search for starts, in HSE06 or r²SCAN, met a state well under its own lowest La_Hf–Sr_Hf(+2), at this charge or another, in which the host had rearranged further or another defect had formed. That state wasn't taken as a start. The search for starts, in HSE06 or r²SCAN, met a state well under its own lowest La_Hf–Sr_Hf(+1), at this charge or another, in which the host had rearranged further or another defect had formed. That state wasn't taken as a start.", "HSE06": 0.64, "DD-r²SCAN": 0.99, "HISS": 1.05, "r²SCAN": 0.02}, {"member": "La_Hf–Y_Hf", "note": "Its own record has further notes. It's outside the gap in r²SCAN. The search for starts, in HSE06 or r²SCAN, met a state well under its own lowest La_Hf–Y_Hf(+2), at this charge or another, in which the host had rearranged further or another defect had formed. That state wasn't taken as a start. The search for starts, in HSE06 or r²SCAN, met a state well under its own lowest La_Hf–Y_Hf(+1), at this charge or another, in which the host had rearranged further or another defect had formed. That state wasn't taken as a start.", "HSE06": 0.48, "DD-r²SCAN": 0.86, "HISS": 0.94}, {"member": "La_Hf–Y_Zr", "note": "Its own record has further notes. It's outside the gap in r²SCAN. The search for starts, in HSE06 or r²SCAN, met a state well under its own lowest La_Hf–Y_Zr(+2), at this charge or another, in which the host had rearranged further or another defect had formed. That state wasn't taken as a start. The search for starts, in HSE06 or r²SCAN, met a state well under its own lowest La_Hf–Y_Zr(+1), at this charge or another, in which the host had rearranged further or another defect had formed. That state wasn't taken as a start.", "HSE06": 0.5, "DD-r²SCAN": 0.88, "HISS": 0.96, "r²SCAN": -0.07}, {"member": "La_Hf–La_Zr", "note": "Its own record has further notes. It's outside the gap in r²SCAN.", "HSE06": 0.53, "HISS": 0.95, "r²SCAN": -0.05}, {"member": "La_Hf–Ta_Hf", "note": "Its own record has further notes. It's outside the gap in r²SCAN. The search for starts, in HSE06 or r²SCAN, met a state well under its own lowest La_Hf–Ta_Hf(+2), at this charge or another, in which the host had rearranged further or another defect had formed. That state wasn't taken as a start. The search for starts, in HSE06 or r²SCAN, met a state well under its own lowest La_Hf–Ta_Hf(+1), at this charge or another, in which the host had rearranged further or another defect had formed. That state wasn't taken as a start.", "HSE06": 0.48, "HISS": 0.92}, {"member": "La_Hf–W_Hf", "note": "Its own record has further notes. It's outside the gap in r²SCAN.", "HSE06": 0.49}]}, {"quantity": "the mean of the two charges' relaxation energies, in eV", "methods_and_checks": ["DFT, in supercells of 120 to 224 sites, with the screened hybrid HSE06, r²SCAN with 1/ε∞ of exact exchange (DD-r²SCAN), the middle-range hybrid HISS and plain r²SCAN. Each has its own band edges and its own curves, along the line between the two charges' minima. A small v is a vacancy. These missed their lab check: 20 in HSE06, mostly in GaN, were too large by 0.17 eV on average (53% of their mean), as an offset and not a factor, though changes within a host were good to 28%."], "members": [{"member": "La_Hf", "note": "Its own record has further notes. HSE06's, DD-r²SCAN's and r²SCAN's rest on an extended curve.", "DD-r²SCAN": 1.22, "HISS": 1.35}, {"member": "La_Hf–v_O", "note": "It lies on site 2 of O's 4 kinds (2 Hf and 1 Zr at a mean 2.11 Å in the crystal). Its own record has further notes. HSE06's, DD-r²SCAN's, HISS's and r²SCAN's rest on an extended curve.", "HSE06": 1.31, "DD-r²SCAN": 1.3, "HISS": 1.42}, {"member": "La_Hf–H_i", "note": "Its own record has further notes. HSE06's, DD-r²SCAN's, HISS's and r²SCAN's rest on an extended curve.", "HSE06": 1.24, "DD-r²SCAN": 1.28, "HISS": 1.39}, {"member": "C_O–La_Hf", "note": "+2 is never the stable charge. Its own record has further notes. In C_O–La_Hf(+2), C has left its site.", "HSE06": 1.28, "DD-r²SCAN": 1.31, "HISS": 1.39, "r²SCAN": 1.19}, {"member": "La_Hf–N_O", "note": "It lies on site 4 of O's 4 kinds (2 Hf and 2 Zr at a mean 2.19 Å in the crystal). +1 is never the stable charge. Its own record has further notes. In La_Hf–N_O(+2), N has left its site. In La_Hf–N_O(+1), N has left its site. HSE06's, DD-r²SCAN's, HISS's and r²SCAN's rest on an extended curve.", "HSE06": 3.17, "DD-r²SCAN": 3.32, "HISS": 3.61, "r²SCAN": 2.73}, {"member": "F_O–La_Hf", "note": "It lies on site 1 of O's 4 kinds (1 Hf and 2 Zr at a mean 2.11 Å in the crystal). Its own record has further notes. HSE06's, DD-r²SCAN's and r²SCAN's rest on an extended curve.", "HSE06": 1.22, "DD-r²SCAN": 1.28, "HISS": 1.38}, {"member": "La_Hf–Mg_Hf", "note": "Its own record has further notes. HSE06's, DD-r²SCAN's and r²SCAN's rest on an extended curve.", "HSE06": 1.14, "DD-r²SCAN": 1.24, "HISS": 1.36, "r²SCAN": 0.72}, {"member": "La_Hf–Si_Hf", "note": "Its own record has further notes. HSE06's and DD-r²SCAN's rest on an extended curve.", "HSE06": 1.15, "DD-r²SCAN": 1.25, "HISS": 1.36}, {"member": "La_Hf–Sc_Hf", "note": "Its own record has further notes. HSE06's, DD-r²SCAN's, HISS's and r²SCAN's rest on an extended curve.", "HSE06": 1.27, "DD-r²SCAN": 1.26, "HISS": 1.39}, {"member": "La_Hf–Ti_Hf", "note": "Its own record has further notes. HSE06's, DD-r²SCAN's and r²SCAN's rest on an extended curve.", "HSE06": 1.29, "DD-r²SCAN": 1.39, "HISS": 1.53}, {"member": "La_Hf–Sr_Hf", "note": "Its own record has further notes. Its +2 is a form that was reached from a neighbouring charge, 0.16 eV (3% of the gap) under the search's, and other members may have such a form uncounted. HSE06's, DD-r²SCAN's and r²SCAN's rest on an extended curve.", "HSE06": 1.36, "DD-r²SCAN": 1.43, "HISS": 1.54}, {"member": "La_Hf–Y_Hf", "note": "Its own record has further notes. HSE06's, DD-r²SCAN's, HISS's and r²SCAN's rest on an extended curve.", "HSE06": 1.27, "DD-r²SCAN": 1.26, "HISS": 1.39}, {"member": "La_Hf–Y_Zr", "note": "Its own record has further notes. HSE06's, DD-r²SCAN's and r²SCAN's rest on an extended curve.", "HSE06": 1.16, "DD-r²SCAN": 1.26, "HISS": 1.37, "r²SCAN": 0.74}, {"member": "La_Hf–La_Zr", "note": "Its own record has further notes. HSE06's, DD-r²SCAN's and r²SCAN's rest on an extended curve.", "HSE06": 1.28, "DD-r²SCAN": 1.35, "HISS": 1.47, "r²SCAN": 0.82}, {"member": "La_Hf–Ta_Hf", "note": "Its own record has further notes. HSE06's, DD-r²SCAN's and r²SCAN's rest on an extended curve.", "HSE06": 1.27, "DD-r²SCAN": 1.38, "HISS": 1.51}, {"member": "La_Hf–W_Hf", "note": "Its own record has further notes. HSE06's, DD-r²SCAN's, HISS's and r²SCAN's rest on an extended curve.", "HSE06": 1.42, "DD-r²SCAN": 1.41, "HISS": 1.56}]}, {"quantity": "the classical barrier to capturing an electron, in eV, where the level is in the gap and the curves give one under 2.5", "methods_and_checks": ["DFT, in supercells of 120 to 224 sites, with the screened hybrid HSE06, r²SCAN with 1/ε∞ of exact exchange (DD-r²SCAN), the middle-range hybrid HISS and plain r²SCAN. Each has its own band edges and its own curves, along the line between the two charges' minima. A small v is a vacancy. These missed their lab check: half of 16 in HSE06 were 0.12 to 2.3 eV where the measured activation energy is under 0.09, so a high one doesn't show that the real capture is slow."], "members": [{"member": "La_Hf", "note": "Its own record has further notes. HSE06's is over 2.5."}, {"member": "La_Hf–v_O", "note": "It lies on site 2 of O's 4 kinds (2 Hf and 1 Zr at a mean 2.11 Å in the crystal). Its own record has further notes. HSE06's rests on an extended curve."}, {"member": "La_Hf–H_i", "note": "Its own record has further notes. HSE06's rests on an extended curve."}, {"member": "C_O–La_Hf", "note": "+2 is never the stable charge. Its own record has further notes. In C_O–La_Hf(+2), C has left its site."}, {"member": "La_Hf–N_O", "note": "It lies on site 4 of O's 4 kinds (2 Hf and 2 Zr at a mean 2.19 Å in the crystal). +1 is never the stable charge. Its own record has further notes. In La_Hf–N_O(+2), N has left its site. In La_Hf–N_O(+1), N has left its site. HSE06's, DD-r²SCAN's, HISS's and r²SCAN's rest on an extended curve.", "HSE06": 0.06, "DD-r²SCAN": 0.02, "HISS": 0.09, "r²SCAN": 0.04}, {"member": "F_O–La_Hf", "note": "It lies on site 1 of O's 4 kinds (1 Hf and 2 Zr at a mean 2.11 Å in the crystal). Its own record has further notes. HSE06's rests on an extended curve."}, {"member": "La_Hf–Mg_Hf", "note": "Its own record has further notes. HSE06's is over 2.5."}, {"member": "La_Hf–Si_Hf", "note": "Its own record has further notes. HSE06's is over 2.5."}, {"member": "La_Hf–Sc_Hf", "note": "Its own record has further notes. HSE06's rests on an extended curve."}, {"member": "La_Hf–Ti_Hf", "note": "Its own record has further notes. HSE06's is over 2.5."}, {"member": "La_Hf–Sr_Hf", "note": "Its own record has further notes. Its +2 is a form that was reached from a neighbouring charge, 0.16 eV (3% of the gap) under the search's, and other members may have such a form uncounted. HSE06's, DD-r²SCAN's and HISS's rest on an extended curve."}, {"member": "La_Hf–Y_Hf", "note": "Its own record has further notes. HSE06's rests on an extended curve."}, {"member": "La_Hf–Y_Zr", "note": "Its own record has further notes. HSE06's is over 2.5."}, {"member": "La_Hf–La_Zr", "note": "Its own record has further notes. HSE06's, DD-r²SCAN's and HISS's rest on an extended curve."}, {"member": "La_Hf–Ta_Hf", "note": "Its own record has further notes. HSE06's, DD-r²SCAN's and HISS's rest on an extended curve."}, {"member": "La_Hf–W_Hf", "note": "Its own record has further notes. HSE06's, DD-r²SCAN's and HISS's rest on an extended curve."}]}, {"quantity": "the classical barrier to capturing a hole, in eV, where the level is in the gap and the curves give one under 2.5", "methods_and_checks": ["DFT, in supercells of 120 to 224 sites, with the screened hybrid HSE06, r²SCAN with 1/ε∞ of exact exchange (DD-r²SCAN), the middle-range hybrid HISS and plain r²SCAN. Each has its own band edges and its own curves, along the line between the two charges' minima. A small v is a vacancy. These missed their lab check: half of 16 in HSE06 were 0.12 to 2.3 eV where the measured activation energy is under 0.09, so a high one doesn't show that the real capture is slow."], "members": [{"member": "La_Hf", "note": "Its own record has further notes. DD-r²SCAN's rests on an extended curve.", "DD-r²SCAN": 0.03, "HISS": 0.03}, {"member": "La_Hf–v_O", "note": "It lies on site 2 of O's 4 kinds (2 Hf and 1 Zr at a mean 2.11 Å in the crystal). Its own record has further notes. HSE06's, DD-r²SCAN's and HISS's rest on an extended curve.", "DD-r²SCAN": 0.03, "HISS": 0.04}, {"member": "La_Hf–H_i", "note": "Its own record has further notes. DD-r²SCAN's and HISS's rest on an extended curve.", "DD-r²SCAN": 0.02, "HISS": 0.04}, {"member": "C_O–La_Hf", "note": "+2 is never the stable charge. Its own record has further notes. In C_O–La_Hf(+2), C has left its site.", "r²SCAN": 0.09}, {"member": "La_Hf–N_O", "note": "It lies on site 4 of O's 4 kinds (2 Hf and 2 Zr at a mean 2.19 Å in the crystal). +1 is never the stable charge. Its own record has further notes. In La_Hf–N_O(+2), N has left its site. In La_Hf–N_O(+1), N has left its site.", "HSE06": 0.01, "DD-r²SCAN": 0.0, "HISS": 0.0}, {"member": "F_O–La_Hf", "note": "It lies on site 1 of O's 4 kinds (1 Hf and 2 Zr at a mean 2.11 Å in the crystal). Its own record has further notes. HSE06's and DD-r²SCAN's rest on an extended curve.", "HSE06": 0.09, "DD-r²SCAN": 0.02, "HISS": 0.03}, {"member": "La_Hf–Mg_Hf", "note": "Its own record has further notes. DD-r²SCAN's rests on an extended curve.", "DD-r²SCAN": 0.03, "HISS": 0.03}, {"member": "La_Hf–Si_Hf", "note": "Its own record has further notes. DD-r²SCAN's and HISS's rest on an extended curve.", "HSE06": 0.09, "DD-r²SCAN": 0.02, "HISS": 0.03}, {"member": "La_Hf–Sc_Hf", "note": "Its own record has further notes. HSE06's, DD-r²SCAN's and HISS's rest on an extended curve.", "DD-r²SCAN": 0.02, "HISS": 0.03}, {"member": "La_Hf–Ti_Hf", "note": "Its own record has further notes. DD-r²SCAN's rests on an extended curve.", "DD-r²SCAN": 0.04, "HISS": 0.05}, {"member": "La_Hf–Sr_Hf", "note": "Its own record has further notes. Its +2 is a form that was reached from a neighbouring charge, 0.16 eV (3% of the gap) under the search's, and other members may have such a form uncounted. HSE06's, DD-r²SCAN's and r²SCAN's rest on an extended curve.", "HSE06": 0.07, "DD-r²SCAN": 0.01, "HISS": 0.02}, {"member": "La_Hf–Y_Hf", "note": "Its own record has further notes. HSE06's, DD-r²SCAN's and HISS's rest on an extended curve.", "DD-r²SCAN": 0.02, "HISS": 0.03}, {"member": "La_Hf–Y_Zr", "note": "Its own record has further notes. HSE06's and DD-r²SCAN's rest on an extended curve.", "HSE06": 0.08, "DD-r²SCAN": 0.02, "HISS": 0.03}, {"member": "La_Hf–La_Zr", "note": "Its own record has further notes. HSE06's and DD-r²SCAN's rest on an extended curve.", "HSE06": 0.08, "DD-r²SCAN": 0.02, "HISS": 0.03}, {"member": "La_Hf–Ta_Hf", "note": "Its own record has further notes. DD-r²SCAN's rests on an extended curve.", "DD-r²SCAN": 0.03, "HISS": 0.04}, {"member": "La_Hf–W_Hf", "note": "Its own record has further notes. HSE06's, DD-r²SCAN's and HISS's rest on an extended curve.", "DD-r²SCAN": 0.03, "HISS": 0.05}]}]}